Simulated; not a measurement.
{"formula": "ZrTa2Ir2Ga2", "space_group": "R-3m", "property": "optical response and colour of a metal", "method": {"name": "r²SCAN", "program": "dft", "known_error": "In our tests on 21 metals, its reflectance near 633 nm missed the measured one by 4 percentage points in the median, but by 19 to 28 in copper, TiN and AuAl₂, and in an earlier test by 38 in VN."}, "notes": ["The spectrum is that of independent particles, without local fields or spin–orbit coupling. The free electrons' damping isn't calculated, but taken as 0.1 eV. The transitions between bands are smeared by 0.1 eV, and their lifetimes, which would smooth peaks and dips, are left out.", "A reflectance is a flat surface's at normal incidence, and the colour is that of its mirror reflection in daylight. They and ε are means over polarisations. The film is free-standing and has that mean ε, and the sunlight is AM1.5G. The sphere is far smaller than the wavelength, and a value for a range is a mean over photon energy. The dip is the lowest clear local minimum from 390 to 750 nm, and its place is only rough.", "The lowest plasmon is taken as the first energy at which ε₁ rises through zero with an ε₂ under 2, or under 5 if that zero is sharp. The strongest peak of energy loss can lie far higher. Over 8 eV ε₁ often grazes zero, so the plasmon can be many eV wide, and another zero could have counted. Its energy hasn't been tested against measurement."], "values": {"unscreened_plasma_energy_of_free_electrons_eV": 1.67, "least_unscreened_plasma_energy_over_polarisations_eV": 1.16, "polarisation_of_plasmon_and_onset": "across c", "lowest_plasmon_eV": 16.19, "interband_onset_eV": null, "reflectance_percent": {"450 nm": 51, "550 nm": 46, "633 nm": 45, "650 nm": 44}, "permittivity_at_633_nm": {"ε1": 13, "ε2": 16}, "dip_in_reflectance": {"wavelength_nm": 690, "reflectance_percent": 42}, "interband_ε2": {"0.5 eV": 36, "0.75 eV": 42, "1 eV": 24, "1.25 eV": 32, "1.5 eV": 22, "2 eV": 16, "3 eV": 16, "5 eV": 10}, "colour_CIELAB": {"L*": 74, "a*": 0, "b*": -4, "C*": 4}, "sunlight_absorbed_by_an_opaque_piece_percent": 49, "daylight_through_a_10_nm_film_percent": 23, "width_of_hyperbolic_range_eV": 0.0, "absorption_of_a_small_sphere_in_water_um2_per_um3": {"400 to 700 nm": 10, "700 to 1350 nm": 5.0}, "mean_interband_ε2_from_800_to_2500_nm": 33}, "structure": {"cell": {"a": 4.322, "c": 23.597}, "sites": [["Zr", "3a", 0, 0, 0], ["Ta", "6c", 0, 0, 0.1268], ["Ir", "6c", 0, 0, 0.2372], ["Ga", "6c", 0, 0, 0.396]], "relaxed_in": "r²SCAN", "starting_structure": "a calculated one from the Alexandria database"}, "ground_state": {"method": "r²SCAN", "program": "dft", "energy_above_hull_meV_per_atom": 79, "magnetic_order": "none"}, "notes_on_the_results": {"notes": ["The free electrons' plasma energy is 1.67 eV (1.9 across c and 1.2 along c). The plasmon is given for light polarised across c, where the crystal conducts best. That polarisation's ε₁ first rises through zero at 0.18 eV, but with an ε₂ of 102 that is too damped to count as a plasmon. The lowest zero that is sharp, or has little loss, is the plasmon at 16.19 eV.", "Up to 8 eV, the mean ε₂ of the transitions between bands has 5 peaks, of which the lowest in energy and the most prominent are 52 at 0.6 eV, 32 at 1.2 eV, 21 at 2.6 eV and 17 at 4.1 eV. For light polarised across c, the ε₂ of the transitions between bands is already over 1 at 0.3 eV, the lowest energy that is looked at, so no onset is given. A clear window, in which it stays under 1 just above the plasmon, is looked for only where the plasmon lies under 5 eV.", "At 633 nm, depending on the polarisation, it reflects 42% across c and 50% along c, a contrast of 8 points.", "Between 0.5 and 5 eV, a small sphere of it in water absorbs with its most prominent peak at 1.68 eV, where its cross-section for each volume is 9.4 μm² per μm³ and ε is 1.4 + 13i for the polarisation that absorbs most. By 5 eV that cross-section has risen further, to 45. The sphere's plasmon needs ε₁ near −3.5 and a small ε₂.", "From 4.44 eV to 5.12 eV, ε₁ is negative for one polarisation and positive for another, and that is the widest of several such stretches. But to count as hyperbolic it has to be larger in size than ε₂ in both, and no such range is 0.05 eV wide. Within that stretch it comes nearest at 4.69 eV, where ε is 1.6 + 11i across c and −1.7 + 13i along c."]}, "run_times": {"this_property": ["r²SCAN single point with independent-particle optics (7 atoms, 500 k-points, 113 bands, k·p interpolation between the k-points): 68 s on 4 vCPUs (AMD EPYC)."]}}